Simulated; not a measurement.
{"formula": "Li8PtO6", "space_group": "R-3", "property": "relaxed structure and formation energy", "method": {"name": "r²SCAN", "program": "dft", "known_error": "On oxides and halides in our tests, it missed measured formation enthalpies by 0.07 eV per atom and volumes by 1% on average. Its competing phases and elements may have used any of our builds. Put on one zero, their energies agreed within 0.13 meV per atom in nine of ten, but about one magnetic run in fifty ended in another state."}, "notes": ["A learned potential took the relaxation's first steps, and DFT finished it. No distortion of lower symmetry was looked for, except any that an order of spins or orbitals brings, so the crystal may be unstable against one.", "The values with spin–orbit coupling rest on a further run, with no atom moved. All the others leave it out.", "The hull is built from a list of measured and predicted phases of these elements, in the same method. Most of those were relaxed by a learned potential and then loosely by DFT, which in a few left the potential's cell as it was.", "In our tests the cohesive energies of 22 transition metals missed by 0.4 eV per atom on average, and a compound carries its elements' errors in proportion.", "A label such as Li1 counts that element's sites, in the structure's order.", "The formation energy is relative to bcc Li, fcc Pt and O₂ molecules.", "Our list of phases has no other structure of this formula, so none was compared.", "In our tests on compounds of Rh, Ir, Pd, Pt or Au with oxygen or a halogen, the gap in r²SCAN was typically 30 to 50% narrower than HSE06's, which may itself be too wide."], "structure": {"cell": {"a": 5.391, "c": 14.95}, "sites": [["Li", "6c", 0, 0, 0.3424], ["Li", "18f", 0.0172, 0.3158, 0.2158], ["Pt", "3a", 0, 0, 0], ["O", "18f", 0.0122, 0.3168, 0.0803]], "relaxed_in": "r²SCAN", "before_relaxation": {"source": "a calculated one from the Materials Project", "space_group": "R-3", "cell": {"a": 5.392, "c": 14.924}, "sites": [["Li", "6c", 0, 0, 0.3429], ["Li", "18f", 0.0174, 0.3154, 0.2159], ["Pt", "3a", 0, 0, 0], ["O", "18f", 0.0127, 0.3178, 0.0805]]}}, "values": {"formation_energy_eV_per_atom": -1.796, "energy_above_hull_meV_per_atom": 0, "cohesive_energy_eV_per_atom": 4.15, "band_gap_eV": 2.67, "gap_is_direct": true, "least_direct_gap_eV": 2.67, "density_g_per_cm3": 4.59, "volume_Å3_per_atom": 8.36, "magnetic_order": "none", "formation_energy_with_spin_orbit_eV_per_atom": -1.802, "band_gap_with_spin_orbit_eV": 2.64, "least_direct_gap_with_spin_orbit_eV": 2.64, "dimensions_of_bonding": 3, "is_polar": false, "nearest_neighbours_Å": {"Li–O": 1.87, "Pt–O": 2.06}, "neighbours": {"Li1": "6 O (3 at 2.10 and 3 at 2.33 Å) [LiO₆ octahedron, uneven bonds, angles 83 to 97°]", "Li2": "4 O at 1.87 to 2.03 Å [LiO₄ tetrahedron, angles 99 to 123°]", "Pt": "6 O at 2.06 Å [PtO₆ octahedron]", "O": "6 Li at 1.87 to 2.33 Å and 1 Pt at 2.06 Å"}, "shortest_distances_of_other_pairs_Å": {"Li–Li": 2.33, "Li–Pt": 2.62}, "lowest_mixture_of_other_formulas": [{"formula": "Li2O", "space_group": "Fm-3m", "share_of_atoms": 0.6, "formation_energy_eV_per_atom": -1.982, "structure_is_from": "the Materials Project"}, {"formula": "Li2PtO3", "space_group": "C2", "share_of_atoms": 0.4, "formation_energy_eV_per_atom": -1.495, "structure_is_from": "the Materials Project"}], "energy_above_that_mixture_meV_per_atom": -9}, "notes_on_the_results": {"notes": ["Through its 6 O, Li1 shares edges with 9 Li and 3 Pt, and corners with 12 Li (Li–O–Li 120 to 162°). Through its 4 O, Li2 shares edges with 5 Li and 1 Pt, and corners with 10 Li (Li–O–Li 100 to 162°) and 2 Pt. Through its 6 O, Pt shares edges with 12 Li, and corners with 12 Li.", "The relaxed crystal is itself among the listed phases, one from the Materials Project, and the Materials Project or the COD lists a sample in its space group.", "No moments survive from a start with parallel spins.", "The band gap is direct, at the zone-boundary point k = (0, 0.5, 1). Here k is in the reciprocal axes of the conventional cell."]}, "run_times": {"relaxation_and_ground_state": ["r²SCAN single point, 3 runs (15 atoms): from 7 s (81 k-points, spin-polarised) to 11 s (7×7×7 k-mesh) on 4 vCPUs (AMD EPYC), summing to 25 s.", "r²SCAN relaxation (15 atoms, 81 k-points, 5 steps): 9 s on 4 vCPUs (AMD EPYC).", "r²SCAN single point with band energies, 2 runs (15 atoms, 81 k-points): 6 s (bands at 9 k-points) and 10 s (bands at 89 k-points) on 4 vCPUs (AMD EPYC).", "r²SCAN+SOC single point with band energies (15 atoms, 4×4×4 k-mesh, bands at 7 k-points): 9 s on 16 vCPUs (AMD EPYC).", "Together these used 5.7 vCPU-minutes."]}}